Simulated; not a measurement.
{"formula": "TlCu6S4", "space_group": "I4/mmm", "property": "orbital make-up of the electronic states", "method": {"name": "r²SCAN, with Löwdin's projections of the states", "program": "our DFT code", "known_error": "In our tests on 61 crystals, our DFT code and VASP agreed within 0.05 eV on a centre and 1 point on a share nine times in ten, but another choice of orbitals often changes a share by 10 to 60% of itself, and typically moves a centre by 0.1 eV, or by 0.3 for an early metal's d and 0.7 for a metal's p."}, "notes": ["Our DFT code projects the states on free atoms' orbitals, made orthogonal by Löwdin's method, and our own script averages over energy, so counts and shares are approximate.", "A shell's centre is the mean energy of the middle 80% of its filled states, over all its element's atoms, and its marks are the means around their 10% and 90% points. Its count includes its share of the bonds, so a formally empty shell has one too.", "Energies are from the Fermi level, and states are counted down to −12 eV, or −17 for Tl 6s, Tl 6p and S 3p. A shell may have gaps between its marks, so its centre is a mean and needn't be a level. Weight in a distant band can pull a mark far out, and the centre too.", "Densities of states are of both spins, and are converged to about 5%, except beside narrow peaks and in dips. Those at the Fermi level are averaged over about 0.1 eV, so beside a steep edge they take in its tail.", "The rest of the states lies in shells that aren't named, such as most elements' outer s, or in no orbital, as between the atoms. Most metals' empty p shells aren't projected on, so their neighbours' counts and shares take in part of that weight.", "These states are calculated without spin–orbit coupling, which would split Tl 6p."], "structure": {"cell": {"a": 3.893, "c": 24.2}, "sites": [["Tl", "2a", 0, 0, 0], ["Cu", "4d", 0, 0.5, 0.25], ["Cu", "8g", 0, 0.5, 0.13], ["S", "4e", 0, 0, 0.1944], ["S", "4e", 0, 0, 0.4183]], "relaxed_in": "r²SCAN", "starting_structure": "a calculated one from the Materials Project"}, "values": {"filled_shells": {"Tl 6s": {"electrons_per_atom": 1.9, "centre_eV": -5.1, "lower_mark_eV": -7.0, "upper_mark_eV": -2.8}, "Tl 6p": {"electrons_per_atom": 0.9, "centre_eV": null, "lower_mark_eV": null, "upper_mark_eV": -1.0}, "Cu 3d": {"electrons_per_atom": 9.7, "centre_eV": -2.4, "lower_mark_eV": -4.2, "upper_mark_eV": -1.1}, "S 3p": {"electrons_per_atom": 4.9, "centre_eV": -4.43, "lower_mark_eV": -6.8, "upper_mark_eV": -0.7}}, "states_at_the_fermi_level_per_eV_per_atom": 0.4, "mean_states_per_eV_per_atom_in_ranges_from_the_fermi_level": {"−1.5 to 0 eV": 0.91, "−0.3 to 0 eV": 0.61, "0 to 0.3 eV": 0.27, "0 to 1.5 eV": 0.061}, "shares_at_the_fermi_level_percent": {"Cu 3d": 48, "S 3p": 48, "Tl 6p": 1, "the rest": 3}, "states_at_the_fermi_level_per_eV_per_atom_of_its_element": {"Tl 6s": 0.02, "Tl 6p": 0.031, "Cu 3d": 0.36, "S 3p": 0.53}}, "ground_state": {"method": "r²SCAN", "program": "our DFT code", "energy_above_hull_meV_per_atom": 23, "magnetic_order": "none"}, "notes_on_the_results": {"notes": ["Part of Tl 6p lies far down, among the s bands, which pull its lower mark down to −13.9 eV, and can pull its centre too, which comes out at −5.27 eV, so neither is given as a value.", "Within 1.5 eV of the Fermi level the density of states, per eV and atom and averaged over about 0.1 eV, is highest (1.63) at −1.10 eV. It stays above half of that from −1.43 to −0.83 eV. Unaveraged, it is under 0.002, as in a gap or a very light band, from about +0.38 to +1.43 eV.", "The remaining notes are on the crystal's structure and ground state.", "The ground state's Fermi level lies about 0.4 eV below a gap of about 1.0 eV, with 1 hole between them for every 11 atoms."]}, "run_times": {"this_property": ["Our DFT code, r²SCAN single point with density of states (11 atoms, 9×9×9 k-mesh, 17×17×17 k-mesh for the density of states): 37 s on 16 vCPUs (AMD EPYC)."]}}